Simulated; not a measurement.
{"formula": "Sr2CaAg2Al7", "space_group": "R-3m", "property": "plasma frequency and Fermi velocity", "method": {"name": "r²SCAN", "program": "The DFT code and BoltzTraP2 26.3.1", "known_error": "In our tests on 28 metals, its plasma frequencies missed the measured ones by 13% in the median and were mostly too high, most of all in the magnets Fe and FeSn, at 1.7 and 2.6 times the measured."}, "notes": ["BoltzTraP2 interpolated the bands from 663 irreducible k-points. The sums over the Fermi surface are at 300 K, without spin–orbit coupling. The plasma frequency is Drude's, unscreened. All electrons are taken to have one mean free path λ, which isn't calculated. Correlations that make electrons heavier are left out."], "structure": {"cell": {"a": 5.71, "c": 27.244}, "sites": [["Sr", "6c", 0, 0, 0.1432], ["Ca", "3a", 0, 0, 0], ["Ag", "6c", 0, 0, 0.3356], ["Al", "3b", 0, 0, 0.5], ["Al", "18h", 0.1644, 0.8356, 0.2539]], "relaxed_in": "r²SCAN", "starting_structure": "a calculated one from the Open Quantum Materials Database"}, "values": {"plasma_frequency_eV": 4.55, "rms_fermi_velocity_1e5_m_per_s": 6.56, "resistivity_times_mean_free_path_1e-16_ohm_m2": 16.6, "lowest_plasma_frequency_eV": 3.74, "highest_plasma_frequency_eV": 4.91, "resistivity_times_mean_free_path_along_best_axis_1e-16_ohm_m2": 14.7, "resistivity_times_mean_free_path_along_worst_axis_1e-16_ohm_m2": 22.2}, "ground_state": {"method": "r²SCAN", "program": "dft", "energy_above_hull_meV_per_atom": 38, "magnetic_order": "none"}, "notes_on_the_results": {"notes": ["The plasma frequency is 4.91 eV in the ab plane and 3.74 along c, with a root mean square of 4.55. On their own k-mesh, these sums have 0.39 states per eV and atom at the Fermi level.", "The resistivity times λ is 14.7 × 10⁻¹⁶ Ω m² in the ab plane and 22.2 along c, with a harmonic mean of 16.6."]}, "run_times": {"this_property": ["r²SCAN single point with band energies (12 atoms, 196 k-points, bands at 40 k-points): 19 s on 4 vCPUs (AMD EPYC).", "r²SCAN single point with band energies, 6 runs (12 atoms, 196 k-points): from 9 s (bands at 98 k-points) to 17 s (bands at 663 k-points) on 16 vCPUs (AMD EPYC), summing to 80 s.", "BoltzTraP2, band interpolation and Boltzmann transport, 4 runs (12 atoms, 5 bands): from 5 s (40 irreducible k-points) to 10 s (663 irreducible k-points) on 4 vCPUs (AMD EPYC), summing to 30 s.", "Together these used 25 vCPU-minutes."]}}